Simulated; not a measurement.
{"formula": "MnWO3", "space_group": "R-3", "property": "orbital make-up of the electronic states", "method": {"name": "r²SCAN+U (U = 1.7 eV on Mn and 3 eV on W), with Löwdin's projections of the states", "program": "our DFT code", "known_error": "In our tests on eleven compounds of Cr to Ni, VASP's U, which acts on other orbitals than our DFT code's, gave the d states 1 to 9 points more of the valence edge, in one made the lowest empty state another band's, and moved the d states' centre up by up to 0.4 eV and the anion's p down by up to 0.6 in the five where those were compared, while another choice of orbitals often changes a share by 10 to 60% of itself."}, "notes": ["Our DFT code projects the states on free atoms' orbitals, made orthogonal by Löwdin's method, and our own script averages over energy, so counts and shares are approximate.", "A shell's centre is the mean energy of the middle 80% of its filled states, over all its element's atoms, and its marks are the means around their 10% and 90% points. Its count includes its share of the bonds, so a formally empty shell has one too.", "What a shell has below the lowest energy that is counted, as in the 2s bands of N, O and F, is left out, so its count can be short.", "Energies are from the valence-band top, and states are counted down to −12 eV. A shell may have gaps between its marks, so its centre is a mean and needn't be a level. Weight in a distant band can pull a mark far out, and the centre too.", "The U lowers the filled states of the shell that it acts on and raises the empty ones, so these figures depend on its size.", "The shares of the highest filled and the lowest empty state are means over any states that are degenerate with them. Those within 0.3 eV can differ, since a flatter band nearby can outweigh that state.", "The rest of the states lies in shells that aren't named, such as most elements' outer s, or in no orbital, as between the atoms. Most metals' empty p shells aren't projected on, so their neighbours' counts and shares take in part of that weight.", "These states are calculated without spin–orbit coupling, which would split W 5d.", "The remaining notes are on the crystal's structure and ground state.", "The gap in r²SCAN+U may be too narrow, but a U on Mo or W can also open a gap in a crystal that is really a metal.", "The magnetic orders were compared without spin–orbit coupling, which is strong on W, and can change which is lowest.", "r²SCAN+U can choose the wrong magnetic order, or give one to a crystal that really has none."], "caution": "The crystal's structure or ground state is in some doubt; see the notes after the results.", "values": {"filled_shells": {"Mn 3d": {"electrons_per_atom": 5.2, "centre_eV": -3.06, "lower_mark_eV": -5.9, "upper_mark_eV": -1.2}, "W 5d": {"electrons_per_atom": 3.6, "centre_eV": -4.06, "lower_mark_eV": -7.3, "upper_mark_eV": -0.4}, "O 2p": {"electrons_per_atom": 5.1, "centre_eV": -4.91, "lower_mark_eV": -7.0, "upper_mark_eV": -2.2}}, "shares_within_0.3_eV_of_the_valence_band_top_percent": {"W 5d": 56, "O 2p": 37, "Mn 3d": 3, "the rest": 3}, "shares_within_0.3_eV_of_the_conduction_band_bottom_percent": {"W 5d": 66, "O 2p": 19, "Mn 3d": 7, "the rest": 8}, "shares_of_the_highest_filled_state_percent": {"W 5d": 56, "O 2p": 38, "Mn 3d": 4, "the rest": 2}, "shares_of_the_lowest_empty_state_percent": {"W 5d": 64, "O 2p": 19, "Mn 3d": 9, "the rest": 9}, "other_spins_edge_below_the_valence_band_top_eV": 0.97, "other_spins_edge_above_the_conduction_band_bottom_eV": 0.92, "top_and_bottom_have_opposite_spins": false}, "structure": {"cell": {"a": 5.274, "c": 14.649}, "sites": [["Mn", "6c", 0, 0, 0.1366], ["W", "6c", 0, 0, 0.3445], ["O", "18f", 0.015, 0.3105, 0.2543]], "relaxed_in": "r²SCAN+U (U = 1.7 eV on Mn and 3 eV on W)", "starting_structure": "a calculated one from the Open Quantum Materials Database"}, "ground_state": {"method": "r²SCAN+U", "program": "our DFT code", "energy_above_hull_meV_per_atom": 140, "magnetic_order": "ferrimagnetic"}, "notes_on_the_results": {"notes": ["The remaining notes are on the crystal's structure and ground state.", "The lowest calculated mixture of competing phases rests on the fitted energy of W, with which that metal's compounds are usually off by 0.1 eV for each of its atoms, and seldom by over 0.3. Alloys and other metal-rich compounds of W are left out in r²SCAN+U, and one of them might lower the mixture.", "The electrons with a U may settle in several states, and this is the lowest that a search found in this cell.", "A U works against bonds between atoms of Mo or W, and favours moments in their place: in our tests with r²SCAN, it removed the pairs of MoO₂'s measured structure, and took the real La₂Mo₂O₇ from 9 to 67 meV per atom above the hull. Here such atoms have moments and lie near enough to bond, so those moments, the structure and any gap may be false, and the crystal may seem more stable than it is."]}, "run_times": {"this_property": ["Our DFT code, r²SCAN+U single point with density of states (10 atoms, 6×6×6 k-mesh, 13×13×13 k-mesh for the density of states, spin-polarised): 29 s on 16 vCPUs (AMD EPYC)."]}}